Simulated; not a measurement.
{"formula": "BiTiSbO6", "space_group": "P-31c", "property": "orbital make-up of the electronic states", "method": {"name": "r²SCAN, with Löwdin's projections of the states", "program": "our DFT code", "known_error": "In our tests on 61 crystals, our DFT code and VASP agreed within 0.05 eV on a centre and 1 point on a share nine times in ten, but another choice of orbitals often changes a share by 10 to 60% of itself, and typically moves a centre by 0.1 eV, or by 0.3 for an early metal's d and 0.7 for a metal's p."}, "notes": ["Our DFT code projects the states on free atoms' orbitals, made orthogonal by Löwdin's method, and our own script averages over energy, so counts and shares are approximate.", "A shell's centre is the mean energy of the middle 80% of its filled states, over all its element's atoms, and its marks are the means around their 10% and 90% points. Its count includes its share of the bonds, so a formally empty shell has one too.", "What a shell has below the lowest energy that is counted, as in the 2s bands of N, O and F, is left out, so its count can be short.", "Energies are from the valence-band top, and states are counted down to −12 eV, or −17 for Bi 6s and Sb 5s. A shell may have gaps between its marks, so its centre is a mean and needn't be a level. Weight in a distant band can pull a mark far out, and the centre too.", "The shares of the highest filled and the lowest empty state are means over any states that are degenerate with them. Those within 0.3 eV can differ, since a flatter band nearby can outweigh that state.", "The rest of the states lies in shells that aren't named, such as most elements' outer s, or in no orbital, as between the atoms. Most metals' empty p shells aren't projected on, so their neighbours' counts and shares take in part of that weight.", "These states are calculated without spin–orbit coupling, which would split Bi 6p and Sb 5p.", "The remaining notes are on the crystal's structure and ground state.", "With spin–orbit coupling a gap in r²SCAN is usually too narrow, so it needn't be nearer the real one than the gap without."], "values": {"filled_shells": {"Bi 6s": {"electrons_per_atom": 1.8, "centre_eV": -8.47, "lower_mark_eV": -10.2, "upper_mark_eV": -0.9}, "Bi 6p": {"electrons_per_atom": 1.2, "centre_eV": -4.37, "lower_mark_eV": -6.2, "upper_mark_eV": -2.6}, "Ti 3d": {"electrons_per_atom": 1.9, "centre_eV": -3.81, "lower_mark_eV": -5.9, "upper_mark_eV": -2.0}, "Sb 5s": {"electrons_per_atom": 0.7, "centre_eV": -8.31, "lower_mark_eV": -9.5, "upper_mark_eV": -6.7}, "Sb 5p": {"electrons_per_atom": 1.0, "centre_eV": -5.27, "lower_mark_eV": -5.9, "upper_mark_eV": -3.4}, "O 2p": {"electrons_per_atom": 5.0, "centre_eV": -3.13, "lower_mark_eV": -6.0, "upper_mark_eV": -1.4}}, "shares_within_0.3_eV_of_the_valence_band_top_percent": {"O 2p": 78, "Bi 6s": 17, "Ti 3d": 1, "Sb 5p": 1, "Bi 6p": 1, "the rest": 3}, "shares_within_0.3_eV_of_the_conduction_band_bottom_percent": {"Ti 3d": 64, "Sb 5s": 12, "O 2p": 9, "Bi 6p": 6, "the rest": 8}, "shares_of_the_highest_filled_state_percent": {"O 2p": 79, "Bi 6s": 17, "Sb 5p": 1, "the rest": 3}, "shares_of_the_lowest_empty_state_percent": {"Ti 3d": 60, "Sb 5s": 14, "Bi 6p": 10, "O 2p": 5, "the rest": 11}}, "structure": {"cell": {"a": 5.231, "c": 9.919}, "sites": [["Bi", "2b", 0, 0, 0], ["Ti", "2c", "1/3", "2/3", 0.25], ["Sb", "2d", "2/3", "1/3", 0.25], ["O", "12i", 0.0023, 0.3715, 0.1413]], "relaxed_in": "r²SCAN", "starting_structure": "a calculated one from the Alexandria database"}, "ground_state": {"method": "r²SCAN", "program": "our DFT code", "energy_above_hull_meV_per_atom": 27, "magnetic_order": "none"}, "notes_on_the_results": {"notes": ["The remaining notes are on the crystal's structure and ground state.", "Without spin–orbit coupling, a wide gap in r²SCAN of an oxide of Bi is typically within about 10% of the measured edge of absorption."]}, "run_times": {"this_property": ["Our DFT code, r²SCAN single point with density of states (18 atoms, 108 k-points, 864-point k-mesh for the density of states): 17 s on 16 vCPUs (AMD EPYC)."]}}